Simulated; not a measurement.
{"formula": "Sr5Bi2As", "space_group": "Pnma", "property": "relaxed structure and formation energy", "method": {"name": "r²SCAN+rVV10", "program": "our DFT code", "known_error": "On compounds with a large volume per atom in our tests, it missed measured formation enthalpies by 0.06 eV per atom and volumes by 1.7% on average. Its competing phases and elements may have used any of our builds. Put on one zero, their energies agreed within 0.13 meV per atom in nine of ten, but about one magnetic run in fifty ended in another state."}, "notes": ["A learned potential took the relaxation's first steps, and DFT finished it. No distortion of lower symmetry was looked for, except any that an order of spins or orbitals brings, so the crystal may be unstable against one.", "The values with spin–orbit coupling rest on a further run, with no atom moved and the spins started along c. All the others leave it out. In our tests on six compounds, our DFT code and VASP differed by 0.01 eV per atom on average in the coupling's effect on the formation energy.", "Without spin–orbit coupling, which lowers free atoms of Tl, Pb, Bi and Po, the cohesive energy is too high.", "A label such as Sr1 counts that element's sites, in the structure's order.", "The formation energy is relative to fcc Sr (ferromagnetic in r²SCAN+rVV10, unlike the real metal; the moments lower that metal by about 8 meV per Sr atom), rhombohedral Bi and grey As.", "Our list of phases has no other structure of this formula, so none was compared.", "Its gap is called direct or indirect in the zone of the magnetic cell, which is twice as large as the crystal's primitive cell and folds its bands.", "r²SCAN+rVV10 can choose the wrong magnetic order, or give one to a crystal that really has none."], "caution": "Some of these results are doubtful; see the notes after them.", "values": {"formation_energy_eV_per_atom": -1.188, "energy_above_hull_meV_per_atom": 0, "cohesive_energy_eV_per_atom": 3.42, "band_gap_eV": 0.69, "gap_is_direct": false, "least_direct_gap_eV": 0.75, "density_g_per_cm3": 5.41, "volume_Å3_per_atom": 35.74, "magnetic_order": "antiferromagnetic", "kind_of_order_is_decided_in_this_method": true, "net_moment_μB_per_formula_unit": 0.0, "formation_energy_with_spin_orbit_eV_per_atom": -1.172, "band_gap_with_spin_orbit_eV": 0.67, "dimensions_of_bonding": 3, "is_polar": false, "nearest_neighbours_Å": {"Sr–As": 3.1, "Sr–Bi": 3.43}, "neighbours": {"Sr1": "1 As at 3.32 Å and 4 Bi (2 at 3.43 and 2 at 3.45 Å)", "Sr2": "1 As at 3.14 Å and 4 Bi (2 at 3.48 and 2 at 3.52 Å)", "Sr3": "1 As at 3.11 Å and 4 Bi (2 at 3.51 and 2 at 3.56 Å)", "Sr4": "2 As at 3.10 and 3.30 Å, 3 Bi (1 at 3.55, 1 at 3.62 and 1 at 3.89 Å) and 4 Sr at 3.82 to 3.96 Å", "Bi": "9 Sr at 3.43 to 3.89 Å", "As": "7 Sr at 3.10 to 3.32 Å"}, "shortest_distances_of_other_pairs_Å": {"Sr–Sr": 3.78}, "lowest_mixture_of_other_formulas": [{"formula": "Sr5Bi3", "space_group": "P6_3/mcm", "share_of_atoms": 0.5, "formation_energy_eV_per_atom": -1.096, "structure_is_from": "the Materials Project"}, {"formula": "Sr5BiAs2", "space_group": "I4/mcm", "share_of_atoms": 0.5, "formation_energy_eV_per_atom": -1.252, "structure_is_by_analogy": true}], "energy_above_that_mixture_meV_per_atom": -14}, "structure": {"cell": {"a": 13.241, "b": 9.928, "c": 8.699}, "sites": [["Sr", "4c", 0.0022, 0.25, 0.0438], ["Sr", "4c", 0.2147, 0.25, 0.3339], ["Sr", "4c", 0.2969, 0.25, 0.8623], ["Sr", "8d", 0.0727, 0.0372, 0.6851], ["Bi", "8d", 0.1714, 0.5109, 0.0687], ["As", "4c", 0.4855, 0.25, 0.0751]], "relaxed_in": "r²SCAN+rVV10", "before_relaxation": {"source": "a calculated one from the Alexandria database", "space_group": "Pnma", "cell": {"a": 13.416, "b": 10.015, "c": 8.787}, "sites": [["Sr", "4c", 0.0018, 0.25, 0.0434], ["Sr", "4c", 0.2138, 0.25, 0.3345], ["Sr", "4c", 0.2987, 0.25, 0.8622], ["Sr", "8d", 0.0739, 0.0365, 0.6837], ["Bi", "8d", 0.1713, 0.5103, 0.0675], ["As", "4c", 0.4863, 0.25, 0.074]]}}, "notes_on_the_results": {"notes": ["The hull is built from a list of measured and predicted phases of these elements, in the same method. Most of those were relaxed by a learned potential and then loosely by DFT, which in a few left the potential's cell as it was. Unlike the crystal, the competing phases and elements weren't searched for opposed orders of spins that no one atom holds, which could lower some of them.", "The relaxed crystal is itself among the listed phases, one from Alexandria.", "Each spin is spread over several atoms or lies between them. The spin density's absolute value adds up to 0.94 μB per formula unit, and the moments within atomic spheres, without their signs, to 0.20. The state that counts as parallel spins has a net moment of 1.00 μB per formula unit.", "Spin–orbit coupling changes the gap by at most a third, and on average narrows the direct gaps by under a third of the least one, so the bands are taken not to be inverted by it. Its band edges weren't searched for again with spin–orbit coupling, so its gap with that may be too wide.", "Another opposed order of its spins, which wasn't relaxed, may lie as low, and would have somewhat different moments and bands."]}, "run_times": {"relaxation_and_ground_state": ["The learned potential PET-MAD, first guess at the structure, which DFT may not use (32 atoms): 15 s on 4 vCPUs (AMD EPYC).", "Our DFT code, r²SCAN+rVV10 single point, 14 runs: from 41 s (32 atoms, 18 k-points, light settings) to 1.8 min (32 atoms, 18 k-points, spin-polarised, light settings) on 4 vCPUs, summing to 18 min.", "Our DFT code, r²SCAN+rVV10 single point (32 atoms, 18 k-points, spin-polarised, light settings): 18 s on 16 vCPUs (AMD EPYC).", "Our DFT code, r²SCAN+rVV10 single point (32 atoms, 18 k-points, spin-polarised, light settings): 4 s on one H100 GPU.", "Our DFT code, r²SCAN+rVV10 relaxation, 2 runs (32 atoms, 36 k-points, spin-polarised): 38 s (2 steps) and 1.9 min (6 steps) on 16 vCPUs.", "Our DFT code, r²SCAN+rVV10 relaxation (32 atoms, 24 k-points, 5 steps): 3.8 min on 4 vCPUs (Intel Xeon Platinum 8259CL).", "Our DFT code, r²SCAN+rVV10 relaxation, 2 runs (32 atoms): 4 s (90 k-points, 2 steps) and 4 s (36 k-points, 4 steps) on one H100 GPU.", "Our DFT code, r²SCAN+rVV10 single point, 22 runs (spin-polarised, light settings): from 44 s (32 atoms, 8 k-points) to 8.2 min (64 atoms, 4 k-points) on 4 vCPUs (Intel Xeon), summing to 41 min.", "Our DFT code, r²SCAN+rVV10 single point, 7 runs (64 atoms, spin-polarised): from 83 s (24 k-points) to 7.8 min (3×3×3 k-mesh) on 16 vCPUs (Intel Xeon), summing to 34 min.", "Our DFT code, r²SCAN+rVV10 relaxation (64 atoms, 3×3×3 k-mesh, spin-polarised, 2 steps): 2.7 min on 16 vCPUs (Intel Xeon).", "Our DFT code, r²SCAN+rVV10 single point with band energies, 4 runs (64 atoms, spin-polarised): from 4.0 min (3×3×3 k-mesh, bands at 37 k-points) to 9.2 min (3×3×3 k-mesh, bands at 30 k-points) on 16 vCPUs (Intel Xeon), summing to 27 min.", "Our DFT code, r²SCAN+rVV10+SOC single point with band energies (64 atoms, 9 k-points, bands at 9 k-points): 64 min on 32 vCPUs (Intel Xeon).", "Together these used 56 vCPU-hours and 12 s of an H100."]}}